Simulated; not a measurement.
{"formula": "Rh2As", "space_group": "Fm-3m", "property": "phonon-limited electrical resistivity", "method": {"name": "Harmonic phonons and their coupling to the electrons by linear response in r²SCAN, without spin–orbit coupling, and then the Boltzmann equation, whose result our own script scales to the converged plasma energy", "program": "dft", "known_error": "In our tests it gave 0.35 to 1.6 times the measured resistivities of 37 compounds, and typically 0.85 times."}, "notes": ["The mesh of phonons stands for a supercell 12 Å wide. The electrons' smearing of 0.4 eV, with which the phonons were calculated, can hide a weak charge-density wave. For the sums over the Fermi surface, the phonons and their coupling were interpolated onto a much denser mesh.", "The wire is a square one along an edge of the cubic cell, whose walls scatter every electron diffusely. Wires in other directions may differ: in our two tests on cubic metals, they gave up to 7% more in NiAl, and about twice as much in ReO₃.", "In our tests on 20 superconductors, λ in r²SCAN was typically 1.5 times the value inferred from experiment."], "caution": "Some of these results are doubtful; see the notes after them.", "values": {"resistivity_300K_microohm_cm": 4.5, "resistivity_rise_300K_percent_per_K": 0.36, "resistivity_77K_microohm_cm": 0.68, "resistivity_of_8nm_wire_along_best_of_three_axes_300K_microohm_cm": 18, "current_weighted_mean_free_path_300K_nm": 23, "drude_lifetime_300K_fs": 27, "electronic_thermal_conductivity_by_wiedemann_franz_300K_W_per_m_K": 160, "plasma_energy_eV": 6.3, "root_mean_square_fermi_speed_1e6_m_per_s": 0.83, "states_of_both_spins_at_fermi_level_per_eV_per_atom": 0.34, "electron_phonon_coupling_lambda": 0.16, "transport_electron_phonon_coupling": 0.16, "phonon_energy_below_which_half_of_the_transport_coupling_lies_meV": 17, "phonon_energy_below_which_half_of_the_resistivity_at_77K_lies_meV": 15}, "structure": {"cell": {"a": 5.692}, "sites": [["Rh", "8c", 0.25, 0.25, 0.25], ["As", "4a", 0, 0, 0]], "relaxed_in": "r²SCAN", "starting_structure": "a calculated one from the Materials Project"}, "ground_state": {"method": "r²SCAN", "program": "dft", "energy_above_hull_meV_per_atom": 0, "magnetic_order": "none"}, "notes_on_the_results": {"notes": ["In μΩ cm, the resistivity is 1207 times the transport coupling, λ_tr, over the square of the plasma energy in eV, times 0.95 for how fully 300 K excites the phonons, and times 0.97 for the rest: the current favours the states that scatter least, and the bands change within kT of the Fermi level. The rise with temperature and the value at 77 K are by Ziman's formula, which at 77 K lay 10 to 80% above the full Boltzmann equation in our tests.", "The mean free path isn't scaled to the converged plasma energy, and its convergence with the mesh for the Fermi surface wasn't checked. With an eighth of the points on the mesh for the Fermi surface, the resistivity comes out within 1%, and the wire's differs by under 1%. The full mesh's density of states is within 3% of the converged one. The phonons' own mesh wasn't refined. The phonons were calculated directly at none of the wavevectors that would double the primitive cell, so an instability there could be missed."]}, "run_times": {"this_property": ["r²SCAN single point (3 atoms, 6×6×6 k-mesh): 4 s on 4 vCPUs (AMD EPYC).", "r²SCAN relaxation, 2 runs (3 atoms): 9 s (9×9×9 k-mesh, 4 steps) and 12 s (17×17×17 k-mesh, 3 steps) on 4 vCPUs (AMD EPYC).", "r²SCAN DFPT electron–phonon coupling with its ground state, Boltzmann resistivity and Eliashberg equations (3 atoms, 9×9×9 k-mesh, 3×3×3 q-mesh, 24×24×24 fine k- and q-mesh): 3.3 min on 16 vCPUs (AMD EPYC).", "Together these used 55 vCPU-minutes."]}}